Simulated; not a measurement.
{"formula": "Ba4Ru3O10", "space_group": "Cmce", "property": "the elastic constants, and the bulk, shear and Young's moduli", "method": {"name": "small strains, starting from the crystal as relaxed in RPBE", "program": "our DFT code", "run_in": "RPBE", "as_run": ["Our DFT code strained the relaxed crystal, in RPBE."], "in_general": "The cell is strained slightly along each independent direction, its atoms are relaxed, and the elastic constants are read from the stresses, in the ground state's own method and magnetic order. The moduli are Hill's means for a dense polycrystal at 0 K. They say how a perfect crystal gives at first, and nothing of when it yields or breaks. Our DFT code, VASP or ABINIT gives the forces and stresses, and our own scripts fit the constants to them. Outside our DFT code they also relax the atoms, and they correct VASP's stress for its cutoff."}, "notes": ["Our DFT code strained the relaxed crystal, in RPBE."], "values": {"bulk_modulus_in_GPa": 85, "shear_modulus_in_GPa": 34, "Young's_modulus_in_GPa": 91}, "structure": {"cell": {"a": 5.879, "b": 13.421, "c": 13.446}, "sites": [["Ba", "8f", 0, 0.0355, 0.36], ["Ba", "8f", 0, 0.2402, 0.1117], ["Ru", "4a", 0, 0, 0], ["Ru", "8f", 0, 0.1229, 0.8498], ["O", "8e", 0.25, 0.3803, 0.25], ["O", "8f", 0, 0.036, 0.1504], ["O", "8f", 0, 0.2319, 0.351], ["O", "16g", 0.2272, 0.1101, 0.9624]], "relaxed_in": "RPBE", "starting_structure": "a calculated one from the Materials Project"}, "notes_on_the_results": {"notes": ["Elastic constants in GPa (atoms relaxed under strains of about 1%, x along a and y in the plane of a and b): C₁₁ = 144, C₁₂ = 66.0, C₁₃ = 51.5, C₂₂ = 152, C₂₃ = 67.0, C₃₃ = 111, C₄₄ = 43.2, C₅₅ = 27.5, C₆₆ = 30.8.", "A polycrystal, by Hill's mean: bulk modulus 84.9 GPa, shear modulus 34.5 GPa, Young's modulus 91.1 GPa, Poisson's ratio 0.32."]}, "run_times": {"this_calculation": ["Our DFT code, RPBE relaxation in a fixed cell for the elastic constants, 7 runs (34 atoms, 500 k-points, spin-polarised): from 16 min (3 steps) to 73 min (9 steps) on 16 vCPUs, summing to 5.7 h.", "Our DFT code, RPBE single point for the elastic constants (34 atoms, 500 k-points, spin-polarised): 3.6 min on 16 vCPUs (AMD EPYC).", "Together these used 93 vCPU-hours."]}}